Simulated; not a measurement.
{"formula": "Ba2SrTeO6", "space_group": "R-3", "property": "point defect", "of": {"defect": "Li on Sr's site"}, "method": {"name": "r²SCAN supercell at one k-point, searched from several starting structures in PBEsol, corrected for its size, and set against HSE06's band edges", "program": "VASP 6.6.1, with our DFT code for the band edges and the permittivity, and pydefect 0.10.1 for the correction", "known_error": "Twenty-four acceptors' levels were 0.26 eV from measured ones on average, and mostly too deep, and localised holes were up to 0.8 eV too deep; formation energies were 0.5 eV off for Schottky and Frenkel pairs, nearly all in halides, and a like calculation of neutral oxygen vacancies was 0.8 eV off."}, "notes": ["Charges from +1 to −1 were calculated, in a supercell of 60 atoms whose images lie 10.4 Å apart. There, at one mean-value k-point, away from Γ, VASP relaxed nine defect structures with PBEsol, and then, with r²SCAN, the best at each charge that the defect held. A relaxation stops, often at its first step in the second functional, once it is predicted to gain under 4 meV more in the first or 8 meV in the second, and that gain is counted. One that runs out of steps may have up to 50 meV left. The size correction (after Kumagai and Oba) uses a static permittivity of 15.0 to 19.5 by axis.", "This Li has no valence electron left to give once the defect's charge is −1, so at +1 the further holes are on the host's atoms. Only the nearest neighbours are listed, so longer bonds may be left out. HSE06 often makes so wide a gap too narrow, by a few tenths of an eV or, in the widest, by over 2 eV, so levels may lie further from one edge or both than is given, and one just inside the true gap may be missed. The edges' error also passes into the formation energies of charged states, and of those with a shallow or localised carrier.", "The remaining notes are on the crystal's structure and ground state.", "The gap in r²SCAN is typically 20 to 30% too narrow, by our tests."], "caution": "Some of these results are doubtful; see the notes after them.", "values": {"host_band_gap_eV": 5.28, "stable_charges": [1, 0, -1], "transition_levels": [{"charges": "+1/0", "above_valence_band_eV": null, "below_conduction_band_eV": null}, {"charges": "0/-1", "above_valence_band_eV": 1.05, "below_conduction_band_eV": 4.23, "kind": "hole localised at the defect"}], "formation_energy_with_fermi_level_at_valence_band_top_eV": {"+1": 1.09, "0": 1.18, "-1": 2.23}, "formation_energy_with_fermi_level_in_mid_gap_eV": -0.41, "growth_for_these_energies": {"favours_the_defect": "most", "chemical_potentials_from_elements_at_0_K_eV": {"Li": -2.69, "Sr": -5.84}, "in_equilibrium_with": ["O₂ gas at 1000 K and 1 bar", "solid Ba₃TeO₆ (structure by analogy)", "solid Li₄TeO₅ from the Materials Project", "solid Li₂Ba₅Te₃O₁₅ from the Materials Project"]}, "unpaired_electrons": {"+1": 0, "0": 1, "-1": 0}, "capture_of_a_carrier": {"charge_before": 0, "captures": "electron", "zero_phonon_line_eV": 4.23, "relaxation_energy_eV": 1.36, "mean_phonon_energy_meV": 51, "huang_rhys_factor": 26.6, "classical_barrier_to_nonradiative_capture_eV": 1.51, "emission_peak_if_radiative_eV": 2.86, "emission_width_at_300_K_eV": 0.72}}, "structure": {"cell": {"a": 6.113, "c": 14.745}, "sites": [["Ba", "6c", 0, 0, 0.2516], ["Sr", "3a", 0, 0, 0], ["Te", "3b", 0, 0, 0.5], ["O", "18f", 0.0399, 0.4721, 0.2422]], "relaxed_in": "r²SCAN", "starting_structure": "a calculated one from the Materials Project"}, "ground_state": {"method": "r²SCAN", "program": "our DFT code", "energy_above_hull_meV_per_atom": 0, "magnetic_order": "none"}, "notes_on_the_results": {"notes": ["Aligned by the mean electrostatic potential, HSE06's valence-band top lies 0.80 eV below r²SCAN's, and its conduction-band bottom 0.24 eV above r²SCAN's, whose gap is 4.24 eV with the supercell's settings. These values leave out spin–orbit coupling, which hardly changes the ground state's gap. Unless it is said below, a deep level stays put while those edges move, so its depth changes by that edge's shift.", "The level (+1/0) isn't settled, since if the localised hole comes out too deep, it comes out too near the valence band. The crossing (+1/−1) doesn't depend on that, and lies 0.57 eV above the valence-band top. At the level (0/−1) the hole is localised on a pair of O that were 2.73 Å apart. Its energy is taken from the orbital that it empties, in the distorted cell with that orbital filled, since r²SCAN would spread it out, and moves with the valence-band top from r²SCAN to HSE06.", "At a charge of −1, it has 6 O at 2.28 to 2.40 Å, where Sr had 6 O at 2.41 Å. At a charge of +1, it has 5 O at 2.00 to 2.41 Å, where Sr had 6 O at 2.41 Å (of which 1 O is now 2.92 Å away), and lies 0.3 Å off the site, and 2 O atoms have moved 0.6 to 0.8 Å off their sites, and two O have formed a bond of 1.54 Å. At a charge of 0 the defect has the localised hole. It is shared by two O, which close from 2.73 to 2.37 Å and hold 58% and 32% of its orbital.", "At a charge of 0 the defect can capture an electron from the conduction-band bottom, which frees 4.23 eV. The atoms then move, by 4.1 amu^½ Å in mass-weighted distance, and give 1.36 eV to phonons, so the emission peaks at 2.86 eV. Of that relaxation, 0.39 eV is the correction for the cell's size, mostly for the ions' polarisation beyond it. The motion and its forces are only those within the cell. By the forces that set off that motion, the phonons' mean energy is 51 meV, and so the Huang–Rhys factor is 27. That makes the band 0.62 eV wide at half its height in the cold, and 0.72 eV at 300 K. The two states' parabolas cross 1.5 eV up, which is the classical barrier to capture without light. Any error in HSE06's gap passes into these energies. Stiff modes rule the phonons' mean energy, so the Huang–Rhys factor is a lower bound. The electron is taken from its band's edge, though by this method it first traps itself in this crystal, by 0.79 eV, which would lower the zero-phonon line by as much. In our tests in GaN, this method's emission peaks were 0.15 to 0.9 eV too low.", "By this method a hole also traps itself in the perfect crystal, by 0.64 eV, so no more than the rest of its depth binds it to the defect.", "These numbers aren't settled, and are only for information. Counted from the valence-band top, the runs put the level (+1/0) at 0.09 eV.", "O₂ is taken as no richer than at 1000 K and 1 bar, and all else is at 0 K. With the Fermi level less than 3.05 eV below the conduction-band bottom its energy is below zero, so it would form until it had pushed the Fermi level back."]}, "run_times": {"this_property": ["Our DFT code, r²SCAN single point (10 atoms, 4×4×4 k-mesh): 6 s on 4 vCPUs (AMD EPYC).", "Our DFT code, HSE06 single point with band energies (10 atoms, 3×3×3 k-mesh, bands at 4 k-points): 30 s on 16 vCPUs (AMD EPYC).", "Our DFT code, r²SCAN single point with band energies (10 atoms, 5×5×5 k-mesh, bands at 4 k-points): 7 s on 4 vCPUs (AMD EPYC).", "Our DFT code, r²SCAN DFPT Γ-point phonons, permittivity and Born charges with their ground state (10 atoms, 4×4×4 k-mesh, further k-points of its own for the field's response): 24 s on 16 vCPUs (AMD EPYC).", "pydefect, finite-size charge corrections, 11 runs: 2 to 3 s each on 4 vCPUs, summing to 24 s.", "Its runs, timed or not, include those on the perfect crystal, and any on an element, but not those behind its hull of competing phases."]}}